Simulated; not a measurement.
{"formula": "Ba2La2O5", "space_group": "Pnma", "property": "band gap under pressure", "method": {"name": "r²SCAN, from cells of slightly less and more volume with the shape and atoms relaxed, at 0 K", "program": "dft", "known_error": "In our tests of r²SCAN on nine mostly stiff crystals without moments, the gap's dE/d ln V was on average 1.0 eV from the measured one and its dE/dP 7 meV per GPa, though a soft crystal's error per GPa can be many times that."}, "notes": ["The remaining notes are on the crystal's structure and ground state.", "The gap in r²SCAN is typically 20 to 30% too narrow, by our tests."], "caution": "The crystal's structure or ground state is in some doubt; see the notes after the results.", "values": {"gap_slope_with_pressure_meV_per_GPa": 34.6, "gap_slope_with_log_volume_eV": -2.31, "least_direct_gap_slope_with_log_volume_eV": -2.1, "hydrostatic_bulk_modulus_GPa": 66.8}, "structure": {"cell": {"a": 6.579, "b": 17.229, "c": 6.58}, "sites": [["Ba", "8d", 0.0437, 0.1115, 0.4847], ["La", "4a", 0, 0, 0], ["La", "4c", 0.0596, 0.25, 0.9545], ["O", "4c", 0.4094, 0.25, 0.8643], ["O", "8d", 0.0501, 0.6396, 0.8991], ["O", "8d", 0.2044, 0.5255, 0.2956]], "relaxed_in": "r²SCAN", "starting_structure": "a calculated one from the Alexandria database"}, "ground_state": {"method": "r²SCAN", "program": "dft", "energy_above_hull_meV_per_atom": 70, "band_gap_eV": 2.94, "magnetic_order": "none"}, "notes_on_the_results": {"notes": ["With 2% less and more volume (steps of 0.02 in ln V), and the shape and atoms relaxed, the pressure changes by +1.43 and −1.24 GPa, which is a bulk modulus of 66.8 GPa. Each 1% of volume changes a by 0.20%, b by 0.47% and c by 0.34%.", "The r²SCAN gap changes by +51 meV when squeezed and by −42 meV when stretched, so dE/d ln V is −2.31 eV and dE/dP is 34.6 meV per GPa.", "The least direct gap changes by +47 meV when squeezed and by −38 meV when stretched, so its dE/d ln V is −2.10 eV and its dE/dP is 31.5 meV per GPa.", "The remaining notes are on the crystal's structure and ground state.", "Another structure of this formula, one built by analogy in space group Pbam, lies 12 meV per atom below the crystal."]}, "run_times": {"this_property": ["r²SCAN relaxation in a fixed cell, 8 runs (36 atoms, 60 k-points): from 24 s (3 steps) to 52 s (6 steps) on 16 vCPUs (AMD EPYC), summing to 5.4 min.", "r²SCAN single point with band energies, 3 runs (36 atoms, 18 k-points): from 22 s (bands at 27 k-points) to 25 s (bands at 33 k-points) on 16 vCPUs (AMD EPYC), summing to 70 s.", "Together these used 1.8 vCPU-hours."]}}